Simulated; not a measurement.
{"formula": "InSb", "space_group": "P4_2/mnm", "property": "electric field gradients and quadrupole couplings", "method": {"name": "r²SCAN+rVV10", "program": "dft", "known_error": "In our tests on 74 crystals, 83 quadrupole couplings of various elements lay typically 10% from the measured ones, and within 25% four times in five, though small ones can be far off."}, "notes": ["The gradients are for atoms at rest. Vzz is the tensor's principal value of largest size. A coupling is the size of eQVzz/h, for the isotope's tabulated quadrupole moment Q (Stone, IAEA, INDC(NDS)-0833, 2021).", "Spin–orbit coupling is left out, which can move the gradients at and beside In and Sb. In our tests it moved some heavy elements' by next to nothing, and Bi's in Bi₂Se₃ by over half.", "The remaining notes are on the crystal's structure and ground state.", "With spin–orbit coupling a gap in r²SCAN+rVV10 is usually too narrow, so it needn't be nearer the real one than the gap without."], "caution": "The crystal's structure or ground state is in some doubt; see the notes after the results.", "structure": {"cell": {"a": 7.958, "c": 4.626}, "sites": [["In", "4f", 0.1761, 0.1761, 0], ["Sb", "4g", 0.1822, 0.8178, 0]], "relaxed_in": "r²SCAN+rVV10", "starting_structure": "a calculated one from the Alexandria database"}, "values": {"sites": {"In": {"Vzz_1e21_V_per_m2": 4.2, "asymmetry": 0.01, "isotope": "115In", "quadrupole_coupling_size_MHz": 78.4, "highest_NQR_line_MHz": 13.1}, "Sb": {"Vzz_1e21_V_per_m2": 0.59, "asymmetry": 0.14, "Vzz_axis": "along c", "isotope": "121Sb", "quadrupole_coupling_size_MHz": 7.8, "highest_NQR_line_MHz": 2.33}}}, "ground_state": {"method": "r²SCAN+rVV10", "program": "dft", "energy_above_hull_meV_per_atom": 79, "magnetic_order": "none"}, "notes_on_the_results": {"notes": ["By Löwdin's projections, Sb's p orbital along the axis of Vzz holds 1.17 electrons, and the two across it 1.18 each on average. These counts move charge from anions to cations, so they compare only between sites with like neighbours, and to about 0.03 electron. In our tests an imbalance of under 0.2 electron followed the gradient poorly.", "The remaining notes are on the crystal's structure and ground state.", "The crystal lies 79 meV per atom above another structure of this formula, a measured one (COD 9008853) in space group F-43m.", "In r²SCAN+rVV10, a gap as narrow as this crystal's is often half the real one, or less."]}, "run_times": {"this_property": ["r²SCAN+rVV10 single point with electric field gradients (8 atoms, 128 k-points): 24 s on 4 vCPUs (AMD EPYC).", "r²SCAN+rVV10 single point (8 atoms, 128 k-points): 28 s on 4 vCPUs (AMD EPYC).", "Together these used 3.5 vCPU-minutes."]}}